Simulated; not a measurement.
{"formula": "VIr", "space_group": "Cmmm", "property": "plasma frequency and Fermi velocity", "method": {"name": "r²SCAN", "program": "The DFT code and BoltzTraP2 26.3.1", "known_error": "In our tests on 28 metals, its plasma frequencies missed the measured ones by 13% in the median and were mostly too high, most of all in the magnets Fe and FeSn, at 1.7 and 2.6 times the measured."}, "notes": ["BoltzTraP2 interpolated the bands from 595 irreducible k-points. The sums over the Fermi surface are at 300 K, without spin–orbit coupling. The plasma frequency is Drude's, unscreened. All electrons are taken to have one mean free path λ, which isn't calculated. Correlations that make electrons heavier are left out.", "These are the figures of the magnetic order that is given, and can change much with that order."], "caution": "The crystal's structure or ground state is in some doubt; see the notes after the results.", "values": {"plasma_frequency_eV": 3.3, "rms_fermi_velocity_1e5_m_per_s": 3.79, "resistivity_times_mean_free_path_1e-16_ohm_m2": 18.6, "lowest_plasma_frequency_eV": 2.73, "highest_plasma_frequency_eV": 3.96, "resistivity_times_mean_free_path_along_best_axis_1e-16_ohm_m2": 12.9, "resistivity_times_mean_free_path_along_worst_axis_1e-16_ohm_m2": 25.7}, "structure": {"cell": {"a": 5.745, "b": 6.731, "c": 2.811}, "sites": [["V", "4g", 0.2034, 0, 0], ["Ir", "4j", 0, 0.2832, 0.5]], "relaxed_in": "r²SCAN", "starting_structure": "a measured one from the Crystallography Open Database"}, "ground_state": {"method": "r²SCAN", "program": "dft", "energy_above_hull_meV_per_atom": 0, "magnetic_order": "antiferromagnetic", "kind_of_order_is_decided_in_this_method": false}, "notes_on_the_results": {"notes": ["The plasma frequency is 3.96 eV along c, 3.09 along a and 2.73 along b, with a root mean square of 3.30.", "The resistivity times λ is 12.9 × 10⁻¹⁶ Ω m² along c, 22.1 along a and 25.7 along b, with a harmonic mean of 18.6.", "The remaining notes are on the crystal's structure and ground state.", "The magnetic order is undecided, since the lowest states are too close to rank with confidence. DFT often gives a metal weak moments that the real one lacks, so this one's may not be real."]}, "run_times": {"this_property": ["r²SCAN single point with band energies, 3 runs (4 atoms, 4,056 k-points, spin-polarised): from 1.9 min (bands at 320 k-points) to 2.0 min (bands at 595 k-points) on 16 vCPUs (AMD EPYC), summing to 5.8 min.", "BoltzTraP2, band interpolation and Boltzmann transport, 2 runs (4 atoms, 14 bands): 8 s (226 irreducible k-points) and 10 s (595 irreducible k-points) on 4 vCPUs (AMD EPYC).", "Together these used 94 vCPU-minutes."]}}